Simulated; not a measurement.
{"formula": "BiTeI", "space_group": "P3m1", "property": "the gap and the moments in a hybrid functional", "method": {"name": "a hybrid functional, starting from the crystal as relaxed in r²SCAN+rVV10", "program": "dft", "settings": {"hybrid": "r2SCAN0"}, "run_in": "r²SCAN0", "as_run": ["The DFT code calculated the crystal as relaxed in r²SCAN+rVV10, with no atom moved, in r²SCAN0, which has 25% exact exchange at every range, with the rest of exchange and correlation from r²SCAN."], "in_general": "Bands and any moments are made self-consistent in the hybrid from the ground state's magnetic order, with atoms held and without spin–orbit coupling. The less a crystal screens, the more exact exchange it needs. In our tests against 125 nonmagnetic solids' measured gaps, HSE06 was mostly nearer where PBE0 gave under 5 eV, which averaged 0.5 too wide. PBE0 was nearer above. Beyond 6.5 eV both fell short. The DFT code gives the levels and the moments, and our own scripts find the band edges among them.", "caveats": ["Spin–orbit coupling, which is left out, may narrow this gap. In our tests on 266 insulators with bismuth, pooled over methods from PBE and r²SCAN to hybrids and G₀W₀, it took 0.45 eV off the gap in the median, and up to 1.7.", "It is sometimes given in P3, a subgroup of this structure's P3m1."]}, "notes": ["The DFT code calculated the crystal as relaxed in r²SCAN+rVV10, with no atom moved, in r²SCAN0, which has 25% exact exchange at every range, with the rest of exchange and correlation from r²SCAN."], "structure": {"cell": {"a": 4.357, "c": 7.012}, "sites": [["Bi", "1a", 0, 0, 0], ["Te", "1b", "1/3", "2/3", 0.2426], ["I", "1c", "2/3", "1/3", 0.7005]], "relaxed_in": "r²SCAN+rVV10", "starting_structure": "a calculated one from the Materials Project"}, "values": {"band_gap_by_r²SCAN0_in_eV": 2.43}, "notes_on_the_results": {"notes": ["Band gap (r²SCAN0): 2.43 eV, indirect, from a point near k = (0.04, 0.02, 0.49) to A. At their nearest, the two edges' k-points lie 0.09 Å⁻¹ apart. The least direct gap is 2.46 eV, at A. Spin–orbit coupling, which is left out, may narrow this gap. In our tests on 266 insulators with bismuth, pooled over methods from PBE and r²SCAN to hybrids and G₀W₀, it took 0.45 eV off the gap in the median, and up to 1.7. r²SCAN+rVV10's own gap is 1.47 eV, and its least direct gap is 1.50 eV. Here k is in the reciprocal axes of the conventional cell."]}, "run_times": {"this_calculation": ["r²SCAN0 single point with band energies (3 atoms, 144 k-points, bands at 1 k-point): 70 s on 16 vCPUs (Intel Xeon)."]}}